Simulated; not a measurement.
{"formula": "Hf2GaAs3", "space_group": "P-4m2", "property": "plasma frequency and Fermi velocity", "method": {"name": "r²SCAN", "program": "The DFT code and BoltzTraP2 26.3.1", "known_error": "In our tests on 28 metals, its plasma frequencies missed the measured ones by 13% in the median and were mostly too high, most of all in the magnets Fe and FeSn, at 1.7 and 2.6 times the measured."}, "notes": ["BoltzTraP2 interpolated the bands from 180 irreducible k-points. The sums over the Fermi surface are at 300 K, without spin–orbit coupling. The plasma frequency is Drude's, unscreened. All electrons are taken to have one mean free path λ, which isn't calculated. Correlations that make electrons heavier are left out."], "structure": {"cell": {"a": 3.674, "c": 8.227}, "sites": [["Hf", "2g", 0, 0.5, 0.2725], ["Ga", "1a", 0, 0, 0], ["As", "1b", 0.5, 0.5, 0], ["As", "2g", 0, 0.5, 0.6195]], "relaxed_in": "r²SCAN", "starting_structure": "a calculated one from the Alexandria database"}, "values": {"plasma_frequency_eV": 4.2, "rms_fermi_velocity_1e5_m_per_s": 6.65, "resistivity_times_mean_free_path_1e-16_ohm_m2": 19.8, "lowest_plasma_frequency_eV": 2.33, "highest_plasma_frequency_eV": 4.87, "resistivity_times_mean_free_path_along_best_axis_1e-16_ohm_m2": 14.9, "resistivity_times_mean_free_path_along_worst_axis_1e-16_ohm_m2": 58.5}, "ground_state": {"method": "r²SCAN", "program": "dft", "energy_above_hull_meV_per_atom": 114, "magnetic_order": "none"}, "notes_on_the_results": {"notes": ["The plasma frequency is 4.87 eV in the ab plane and 2.33 along c, with a root mean square of 4.20. On their own k-mesh, these sums have 0.28 states per eV and atom at the Fermi level.", "The resistivity times λ is 14.9 × 10⁻¹⁶ Ω m² in the ab plane and 58.5 along c, with a harmonic mean of 19.8."]}, "run_times": {"this_property": ["r²SCAN single point with band energies, 3 runs (6 atoms, 384 k-points): from 13 s (bands at 75 k-points) to 44 s (bands at 320 k-points) on 4 vCPUs (AMD EPYC), summing to 81 s.", "BoltzTraP2, band interpolation and Boltzmann transport, 2 runs (6 atoms, 3 bands): 10 s (180 irreducible k-points) and 11 s (75 irreducible k-points) on 4 vCPUs (Intel Xeon).", "Together these used 6.8 vCPU-minutes."]}}